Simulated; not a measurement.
{"formula": "Na2MgCl4", "space_group": "Pbam", "property": "phonon spectrum", "method": {"name": "harmonic phonons by finite displacements in r²SCAN", "program": "The DFT code for the forces and phonopy 4.13 for the interpolation, with our own scripts for the force constants and sums", "known_error": "In our tests of r²SCAN on insulators without moments, the highest optical frequency at Γ, without any longitudinal shift, was typically 1.3% from the measured one (91 crystals) and the entropy at 298 K 1.2% (62), with nine in ten within about 6 and 4%, but one soft polar mode was 30% too low."}, "notes": ["The force constants are from frozen waves at 9 distinct wavevectors, on a superlattice that is at least 15 Å across.", "The LO–TO splitting is from Born charges and ε∞ found by perturbation theory with r²SCAN.", "The optical frequencies at Γ are without the shift of the longitudinal modes.", "The sums over the modes are given whether or not the crystal survives to each temperature, and leave out anharmonicity and thermal expansion.", "An instability between the calculated wavevectors could be missed, as could a weak one to a uniform strain.", "The Debye temperature is that of a Debye spectrum with the same mean frequency, and can lie far from the usual one, which rests on the sound waves.", "The dispersion's lines are in the reciprocal axes of the conventional cell, and run from Γ up to the wave that doubles the primitive cell. A point with * is interpolated, which is least sure for the lowest branches, and can make a real mode imaginary. At ζ = 0 the longitudinal modes have their shift for that direction.", "Wavevectors q are in the reciprocal axes of the conventional cell.", "The remaining notes are on the crystal's structure and ground state.", "The gap of a halide in r²SCAN is typically 25 to 35% too narrow, by our tests."], "caution": "The crystal's structure or ground state is in some doubt; see the notes after the results.", "values": {"has_imaginary_modes": false, "highest_frequency_cm-1": 358, "optical_frequencies_at_gamma_cm-1": [58, 64, 71, 74, 85, 98, 103, 105, 116, 117, 121, 124, 130, 132, 135, 141, 142, 143, 148, 163, 174, 183, 185, 189, 190, 190, 193, 195, 198, 207, 208, 212, 213, 238, 243, 267, 273, 319, 341], "highest_longitudinal_frequency_at_gamma_cm-1": 358, "frequencies_at_zone_boundary_cm-1": {"q = (0, 1/2, 0)": [36, 36, 39, 39, 56, 56, 85, 85, 96, 96, 108, 108, 123, 123, 132, 132, 142, 142, 142, 142, 146, 146, 179, 179, 183, 183, 188, 188, 190, 190, 201, 201, 208, 208, 210, 210, 239, 239, 282, 282, 350, 350], "q = (1/2, 0, 0)": [50, 50, 55, 55, 63, 63, 89, 89, 97, 97, 100, 100, 111, 111, 124, 124, 130, 130, 142, 142, 161, 161, 176, 176, 178, 178, 179, 179, 189, 189, 205, 205, 206, 206, 209, 209, 246, 246, 309, 309, 332, 332], "q = (1/2, 1/2, 0)": [50, 50, 55, 55, 57, 57, 88, 88, 96, 96, 111, 111, 112, 112, 123, 123, 130, 130, 146, 146, 150, 150, 177, 177, 178, 178, 179, 179, 186, 186, 206, 206, 206, 206, 220, 220, 248, 248, 292, 292, 340, 340], "q = (0, 0, 1/2)": [50, 89, 90, 96, 100, 104, 108, 112, 114, 120, 123, 129, 133, 133, 135, 138, 147, 148, 150, 151, 156, 157, 159, 162, 169, 184, 190, 197, 197, 201, 203, 205, 211, 212, 215, 225, 225, 227, 286, 290, 297, 316], "q = (0, 1/2, 1/2)": [68, 68, 93, 93, 104, 104, 110, 110, 121, 121, 129, 129, 132, 132, 132, 132, 148, 148, 150, 150, 154, 154, 161, 161, 178, 178, 192, 192, 200, 200, 204, 204, 210, 210, 222, 222, 225, 225, 288, 288, 307, 307], "q = (1/2, 0, 1/2)": [74, 74, 97, 97, 107, 107, 120, 120, 123, 123, 124, 124, 132, 132, 140, 140, 145, 145, 151, 151, 161, 161, 165, 165, 190, 190, 191, 191, 197, 197, 203, 203, 204, 204, 215, 215, 223, 223, 272, 272, 305, 305], "q = (1/2, 1/2, 1/2)": [78, 78, 90, 90, 103, 103, 122, 122, 123, 123, 129, 129, 135, 135, 136, 136, 144, 144, 158, 158, 159, 159, 162, 162, 187, 187, 191, 191, 194, 194, 206, 206, 208, 208, 213, 213, 223, 223, 272, 272, 305, 305]}, "dispersion_cm-1": {"(ζ, 0, 0)": {"ζ = 0": [0, 0, 0, 58, 64, 71, 74, 89, 98, 103, 105, 116, 117, 121, 125, 132, 135, 135, 141, 142, 143, 148, 163, 174, 185, 188, 189, 190, 190, 195, 198, 207, 208, 212, 213, 219, 238, 243, 267, 319, 327, 345], "ζ = 1/4*": [27, 32, 50, 59, 65, 68, 81, 85, 91, 101, 106, 107, 108, 116, 124, 126, 131, 134, 138, 149, 160, 161, 163, 171, 172, 186, 187, 191, 191, 196, 197, 203, 206, 208, 208, 216, 242, 244, 287, 323, 323, 340], "ζ = 1/2": [50, 50, 55, 55, 63, 63, 89, 89, 97, 97, 100, 100, 111, 111, 124, 124, 130, 130, 142, 142, 161, 161, 176, 176, 178, 178, 179, 179, 189, 189, 205, 205, 206, 206, 209, 209, 246, 246, 309, 309, 332, 332]}, "(0, ζ, 0)": {"ζ = 0": [0, 0, 0, 58, 71, 71, 74, 85, 98, 103, 105, 116, 121, 125, 130, 132, 135, 141, 142, 142, 143, 148, 174, 177, 183, 185, 190, 190, 192, 193, 195, 198, 207, 208, 213, 213, 238, 243, 273, 289, 341, 358], "ζ = 1/4*": [18, 20, 29, 50, 57, 76, 77, 86, 94, 103, 103, 113, 122, 124, 131, 132, 139, 141, 142, 143, 144, 147, 176, 178, 181, 186, 190, 190, 190, 190, 198, 201, 207, 208, 211, 212, 238, 241, 276, 287, 344, 356], "ζ = 1/2": [36, 36, 39, 39, 56, 56, 85, 85, 96, 96, 108, 108, 123, 123, 132, 132, 142, 142, 142, 142, 146, 146, 179, 179, 183, 183, 188, 188, 190, 190, 201, 201, 208, 208, 210, 210, 239, 239, 282, 282, 350, 350]}, "(0, 0, ζ)": {"ζ = 0": [0, 0, 0, 58, 64, 71, 74, 85, 98, 103, 106, 116, 117, 121, 125, 130, 132, 135, 141, 142, 143, 148, 163, 174, 183, 185, 189, 190, 193, 195, 198, 201, 207, 212, 213, 238, 243, 267, 273, 310, 319, 341], "ζ = 1/4*": [53, 58, 59, 75, 84, 89, 93, 99, 112, 115, 115, 126, 130, 130, 137, 137, 144, 145, 149, 154, 156, 158, 159, 174, 174, 179, 181, 184, 195, 196, 200, 204, 209, 212, 226, 227, 230, 232, 278, 301, 304, 326], "ζ = 1/2": [50, 89, 90, 96, 100, 104, 108, 112, 114, 120, 123, 129, 133, 133, 135, 138, 147, 148, 150, 151, 156, 157, 159, 162, 169, 184, 190, 197, 197, 201, 203, 205, 211, 212, 215, 225, 225, 227, 286, 290, 297, 316]}}, "density_of_states": {"bin_width_cm-1": 20, "percent_of_modes": [0, 1, 3, 5, 8, 8, 13, 11, 10, 12, 11, 5, 2, 3, 2, 3, 2, 0]}, "mean_frequency_cm-1": 164, "mean_frequency_by_element_cm-1": {"Na": 144, "Mg": 230, "Cl": 158}, "debye_temperature_of_the_mean_frequency_K": 315, "widest_gap_cm-1": 0, "zero_point_energy_meV_per_atom": 30.5, "vibrational_free_energy_meV_per_atom": {"50 K": 30, "100 K": 26, "200 K": 7, "298 K": -23, "600 K": -157, "1000 K": -396}, "vibrational_entropy_J_per_K_mol_atoms": {"50 K": 3.2, "100 K": 11.2, "200 K": 24.6, "298 K": 33.7, "600 K": 50.6, "1000 K": 63.3}, "isochoric_heat_capacity_J_per_K_mol_atoms": {"50 K": 7.1, "100 K": 16.0, "200 K": 22.0, "298 K": 23.5, "600 K": 24.6, "1000 K": 24.8}, "isochoric_specific_heat_at_298_K_J_per_g_K": 0.776, "mean_on_site_force_constant_N_per_m": {"Na": 32, "Mg": 85, "Cl": 59}, "rms_displacement_along_one_axis_at_298_K_Å": {"Na": 0.162, "Mg": 0.121, "Cl": 0.127}, "rms_displacement_along_one_axis_at_0_K_Å": {"Na": 0.077, "Mg": 0.062, "Cl": 0.06}, "rms_displacement_by_axis_at_298_K_Å": {"Na": {"a": 0.145, "b": 0.197, "c": 0.138}, "Mg": {"a": 0.127, "b": 0.119, "c": 0.118}, "Cl": {"a": 0.126, "b": 0.132, "c": 0.124}}}, "structure": {"cell": {"a": 6.88, "b": 11.881, "c": 3.799}, "sites": [["Na", "4g", 0.0838, 0.3193, 0], ["Mg", "2b", 0, 0, 0.5], ["Cl", "4g", 0.2373, 0.0443, 0], ["Cl", "4h", 0.1218, 0.8046, 0.5]], "relaxed_in": "r²SCAN", "starting_structure": "a calculated one from the Materials Project"}, "ground_state": {"method": "r²SCAN", "program": "dft", "energy_above_hull_meV_per_atom": 8, "magnetic_order": "none"}, "notes_on_the_results": {"notes": ["The zone's boundary is listed only where a wave doubles the cell. The softest mode there has 67% of its kinetic energy on Cl, 22% on Na and 10% on Mg, and moves the atoms mostly along a.", "The spectrum has no gap wider than 6 cm⁻¹.", "The remaining notes are on the crystal's structure and ground state.", "Learned potentials relaxed some other structures of this formula and put them higher, and DFT didn't calculate them, so one may still be lower."]}, "run_times": {"this_property": ["r²SCAN single point, 17 runs (14 atoms, 48 k-points): 11 to 19 s each on 4 vCPUs (AMD EPYC), summing to 4.5 min.", "r²SCAN single point, 68 runs: from 7 s to 30 s (both of those: 28 atoms, 24 k-points) on 16 vCPUs, summing to 16 min.", "r²SCAN DFPT permittivity and Born charges with their ground state (14 atoms, 30 k-points, further k-points of its own for the field's response): 11 s on 16 vCPUs (AMD EPYC).", "phonopy, phonon spectrum and thermal properties from given force constants (14 atoms): 3 s on 4 vCPUs (AMD EPYC).", "phonopy, phonon density of states from given force constants (14 atoms): 3 s on 4 vCPUs (Intel Xeon).", "phonopy, phonon dispersion from given force constants (14 atoms): 2 s on 4 vCPUs (Intel Xeon).", "Together these used 4.5 vCPU-hours."]}}